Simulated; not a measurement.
{"material": "amorphous Ge₄₀Sb₁₃Se₂₄S₂₃", "family": "selector and phase-change alloys", "design": {"base": "Ge", "second": "Sb", "second_percent": 13, "third": "S", "third_percent": 23, "fourth": "Se", "fourth_percent": 24}, "nominal_atomic_percent": {"Ge": 40.0, "S": 23.0, "Sb": 13.0, "Se": 24.0}, "method": "One cell of this glass, which learned potentials quenched from the melt and DFT then relaxed. One cell's values scatter about the glass's. The melts were cooled under a load, which was chosen to bring six trial glasses near their measured densities. So fast a quench leaves more disorder than a real glass has, and the composition may really crystallise or unmix. VASP then calculated the cells in r²SCAN+rVV10 at one k-point, without spin. A cell counts as relaxed if no force is over 0.15 eV/Å. A learned potential proposes how the ions follow a strain or a field, and directions in which it slides are pinned. That can leave one cell's modulus a fifth too high. The moduli are Voigt's averages, an upper bound. Neighbours are counted within 0.4 Å of the sum of their covalent radii but not across four-membered rings, and their means are over the atoms. The mean bond length averages each kind of bond's median. The formation energy is from the elements' crystals and molecules, whose runs had their own cutoff and k-meshes, with no correction. The electrons' responses are plain r²SCAN's. The spectrum is of independent electrons on a finer mesh, with the empty bands raised by HSE06's shift. Tauc's line is fitted where α is 100,000 to 400,000 per cm. The index is at 1550 nm, from that spectrum alone. The index leaves out the defects' absorption, below the Tauc gap or under 0.25 eV in r²SCAN. A nearly gapless cell's index can be a fifth from the others'.", "check_against_measurements": {"summary": "Against measurements on chalcogenide films and glasses, this method's mean error, and its root-mean-square error in a change, were: density 3% low and 4% (32 cases, and 1 with no value); Young's modulus 14% low and 20% (32 cases); index 7% high and 11% (18 cases); dielectric constant κ 4% high and 24% (8 cases, and 2 with no value); Tauc gap 22% low and 29% (27 cases). Over amorphous materials of all sorts, they were 1% high and 2% for 50 bond lengths, and 1% high and 13% for 53 coordination numbers. Between like materials the Tauc gap did no better than predicting no change. There were too few cases to judge dielectric constant κ. No formation energy or thermal conductivity was compared.", "properties": {"density": {"bar": "met", "least_change_taken_as_resolved": "10%"}, "Young's modulus": {"bar": "missed, with an error in a change of 20%, against a bar of 13% and 44% for predicting no change", "least_change_taken_as_resolved": "22%"}, "refractive index": {"bar": "missed, with an error in a change of 11%, against a bar of 3.5% and 22% for predicting no change", "least_change_taken_as_resolved": "13%"}, "mean bond length": {"bar": "missed, with an error in a change of 2.7% among films, against a bar of 2% and 22% for predicting no change", "least_change_taken_as_resolved": "4%"}, "mean coordination number": {"bar": "missed, with an error in a change of 13% (15% among films), against a bar of 10% and 69% for predicting no change", "least_change_taken_as_resolved": "17%"}}, "failed": {"Tauc gap, between like materials": "an error in a change of 29%, against a bar of 9% and 24% for predicting no change"}}, "atoms_in_the_cell": {"Ge": 38, "S": 22, "Sb": 12, "Se": 23}, "density_g_per_cm3": 4.472, "youngs_modulus_gpa": 31.322, "mean_coordination": 2.968, "mean_bond_length_angstrom": 2.464, "formation_energy_ev_per_atom": -0.13, "static_dielectric_constant": 19.162, "refractive_index": 3.51, "tauc_gap_ev": 0.894, "bulk_modulus_gpa": 23.771, "shear_modulus_gpa": 12.231, "electronic_dielectric_constant": 10.887, "hse06_gap_between_levels_at_gamma_ev": 0.983, "failures": [], "structure_from_the_learned_potential": {"cubic_cell_side_angstrom": 13.634, "positions_angstrom": {"Ge": [[0.476, 6.033, 6.089], [1.606, 12.853, 5.705], [5.715, 8.45, 5.861], [2.316, 1.012, 7.18], [12.465, 12.188, 2.893], [7.374, 2.478, 1.596], [6.057, 0.946, 0.15], [9.774, 1.978, 1.882], [9.681, 9.6, 10.519], [0.54, 6.553, 2.891], [3.058, 1.843, 2.639], [2.225, 10.465, 10.653], [0.506, 1.351, 8.871], [13.49, 2.428, 4.335], [3.266, 13.283, 3.854], [8.766, 12.572, 11.894], [8.355, 11.72, 0.691], [6.105, 4.533, 11.577], [3.775, 1.88, 0.188], [13.041, 8.638, 2.223], [13.047, 0.016, 4.799], [2.535, 2.098, 11.551], [12.648, 4.6, 3.362], [5.17, 8.819, 8.997], [4.879, 9.339, 12.212], [2.096, 8.181, 0.019], [9.954, 12.154, 2.658], [11.215, 5.053, 5.31], [8.417, 5.745, 0.174], [10.272, 7.97, 13.29], [1.994, 2.935, 5.614], [11.0, 6.227, 10.399], [12.122, 13.5, 8.613], [11.833, 7.457, 8.32], [12.942, 11.155, 8.802], [9.38, 3.056, 6.856], [4.941, 5.625, 7.405], [8.091, 6.803, 7.835]], "S": [[9.211, 4.018, 4.841], [7.758, 9.544, 0.879], [0.376, 9.552, 0.384], [10.89, 8.366, 1.876], [2.859, 10.933, 8.568], [4.455, 4.026, 13.406], [0.748, 1.805, 2.151], [11.039, 9.737, 8.558], [4.098, 2.629, 10.009], [6.27, 6.626, 12.921], [1.84, 7.168, 4.568], [9.628, 0.565, 3.625], [10.716, 10.199, 12.352], [1.299, 0.392, 10.775], [9.054, 7.448, 10.544], [3.887, 7.874, 7.062], [6.093, 6.622, 9.262], [4.037, 8.852, 0.815], [2.033, 4.623, 7.048], [6.103, 2.027, 3.491], [3.18, 3.74, 3.829], [1.24, 3.918, 11.693]], "Sb": [[11.05, 4.279, 1.263], [1.137, 10.359, 6.874], [6.017, 13.31, 4.164], [0.556, 13.082, 1.02], [10.966, 3.448, 10.655], [9.891, 0.732, 9.806], [4.945, 6.02, 1.306], [7.992, 8.835, 3.223], [4.427, 0.483, 8.771], [12.425, 2.52, 13.005], [13.607, 3.919, 9.495], [8.543, 0.534, 7.114]], "Se": [[2.722, 12.008, 1.92], [13.256, 10.22, 3.964], [7.226, 4.827, 2.243], [2.674, 8.084, 11.284], [8.368, 4.33, 8.543], [11.838, 3.375, 6.931], [3.692, 11.578, 12.04], [6.112, 12.528, 1.47], [13.562, 10.636, 11.036], [6.726, 6.326, 5.604], [9.102, 10.827, 4.459], [5.969, 1.442, 6.911], [10.734, 7.239, 6.166], [8.262, 3.65, 12.556], [6.847, 9.793, 7.386], [1.673, 5.982, 0.861], [11.36, 13.079, 6.381], [6.753, 0.409, 11.62], [10.594, 0.659, 0.071], [7.769, 10.9, 10.311], [12.308, 6.853, 12.261], [0.542, 7.492, 8.151], [5.442, 9.428, 3.752]]}}, "structure_relaxed_by_dft": {"cubic_cell_side_angstrom": 13.579, "positions_angstrom": {"Ge": [[0.462, 6.123, 5.979], [1.625, 12.836, 5.617], [5.617, 8.231, 5.932], [2.403, 1.049, 7.118], [12.41, 12.128, 2.852], [7.275, 2.345, 1.749], [6.029, 0.941, 0.122], [9.716, 1.909, 1.886], [9.577, 9.761, 10.357], [0.542, 6.527, 2.794], [3.123, 1.774, 2.647], [2.291, 10.411, 10.521], [0.576, 1.418, 8.806], [13.506, 2.475, 4.234], [3.264, 13.123, 3.747], [8.699, 12.65, 11.811], [8.425, 11.41, 0.603], [6.191, 4.519, 11.631], [3.745, 1.806, 0.21], [12.973, 8.626, 2.143], [13.045, 0.078, 4.687], [2.408, 2.044, 11.594], [12.551, 4.609, 3.286], [5.224, 8.784, 9.075], [4.948, 9.391, 12.357], [2.081, 8.222, 13.564], [9.917, 11.974, 2.636], [11.181, 5.105, 5.268], [8.348, 5.912, 0.527], [10.208, 7.949, 13.124], [2.029, 2.977, 5.551], [10.944, 6.238, 10.201], [12.256, 13.453, 8.484], [11.68, 7.691, 8.219], [12.969, 11.106, 8.584], [9.333, 3.053, 6.843], [4.873, 5.477, 7.661], [8.034, 6.684, 7.888]], "S": [[9.203, 4.002, 4.814], [7.637, 9.319, 1.061], [0.314, 9.551, 0.273], [10.817, 8.557, 1.785], [2.958, 10.94, 8.452], [4.325, 3.988, 13.312], [0.825, 1.868, 2.098], [10.849, 10.076, 8.371], [3.911, 2.657, 10.041], [6.171, 6.595, 12.96], [1.917, 7.129, 4.422], [9.629, 0.468, 3.627], [10.648, 10.211, 12.239], [1.202, 0.359, 10.738], [9.037, 7.589, 10.395], [3.833, 7.765, 7.226], [6.124, 6.582, 9.408], [3.935, 8.88, 0.93], [1.995, 4.68, 6.956], [6.224, 1.745, 3.695], [3.333, 3.682, 3.8], [1.112, 3.878, 11.739]], "Sb": [[10.95, 4.236, 1.17], [1.306, 10.301, 6.705], [6.008, 12.903, 3.97], [0.428, 13.139, 0.92], [10.818, 3.293, 10.575], [9.989, 0.568, 9.689], [4.824, 5.828, 1.358], [8.007, 8.661, 3.41], [4.394, 0.484, 8.89], [12.346, 2.405, 12.912], [13.471, 3.921, 9.501], [8.526, 0.515, 7.109]], "Se": [[2.656, 12.071, 1.695], [13.394, 10.202, 3.883], [6.961, 4.64, 2.47], [2.872, 8.091, 11.236], [8.215, 4.206, 8.554], [11.772, 3.479, 6.96], [3.673, 11.612, 11.922], [6.14, 12.381, 1.325], [13.537, 10.392, 10.784], [6.496, 6.042, 5.727], [9.105, 10.71, 4.524], [6.043, 1.508, 7.191], [10.663, 7.313, 5.994], [8.367, 3.881, 12.719], [6.842, 9.645, 7.353], [1.609, 5.988, 0.72], [11.363, 13.204, 6.287], [6.796, 0.736, 11.505], [10.546, 0.524, 0.128], [7.598, 11.007, 10.233], [12.21, 6.745, 12.197], [0.473, 7.564, 8.046], [5.411, 9.197, 3.808]]}}, "run_times": ["melt and quench on a learned NEP in LAMMPS, and an anneal on PET-MAD-S 1.6, 6 runs (95 to 101 atoms): 1,020 to 1,304 s each on 4 vCPUs (AMD EPYC).", "r²SCAN+rVV10 relaxation in VASP, 6 runs (95 to 101 atoms): 513 to 1,208 s each on 16 vCPUs (AMD EPYC, Intel Xeon).", "r²SCAN response to a field in VASP, 4 runs (95 to 101 atoms): 1,615 to 3,167 s each on 16 vCPUs (AMD EPYC, Intel Xeon).", "r²SCAN+rVV10 force constants in VASP, 4 runs (95 to 101 atoms): 500 to 714 s each on 16 vCPUs (AMD EPYC, Intel Xeon).", "r²SCAN+rVV10 elastic constants in VASP, 6 runs (95 to 101 atoms): 647 to 1,657 s each on 16 vCPUs (AMD EPYC, Intel Xeon).", "HSE06 levels in VASP, 4 runs (95 to 101 atoms): 109 to 206 s each on 16 vCPUs (AMD EPYC, Intel Xeon).", "r²SCAN optical spectrum in VASP, 4 runs (95 to 101 atoms): 480 to 789 s each on 16 vCPUs (AMD EPYC)."]}